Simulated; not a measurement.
{"formula": "Cu2FeInS4", "space_group": "I-42m", "property": "band gap and magnetic moments under pressure", "method": {"name": "r²SCAN, from cells of slightly less and more volume with the shape and atoms relaxed, at 0 K", "program": "dft", "known_error": "In our tests of r²SCAN on nine mostly stiff crystals without moments, the gap's dE/d ln V was on average 1.0 eV from the measured one and its dE/dP 7 meV per GPa, though a soft crystal's error per GPa can be many times that, and those tests say nothing of a magnet's slopes."}, "notes": ["The remaining notes are on the crystal's structure and ground state.", "r²SCAN can choose the wrong magnetic order, or give one to a crystal that really has none."], "caution": "Some of these results are doubtful; see the notes after them.", "structure": {"cell": {"a": 5.418, "c": 10.717}, "sites": [["Cu", "4d", 0, 0.5, 0.25], ["Fe", "2a", 0, 0, 0], ["In", "2b", 0, 0, 0.5], ["S", "8i", 0.234, 0.234, 0.1324]], "relaxed_in": "r²SCAN", "starting_structure": "a calculated one from the Alexandria database"}, "values": {"gap_slope_with_pressure_meV_per_GPa": -8.0, "gap_slope_with_log_volume_eV": 0.63, "least_direct_gap_slope_with_log_volume_eV": 0.82, "log_moment_slope_with_log_volume": 0.17, "hydrostatic_bulk_modulus_GPa": 79.5}, "ground_state": {"method": "r²SCAN", "program": "dft", "energy_above_hull_meV_per_atom": 21, "band_gap_eV": 0.37, "magnetic_order": "antiferromagnetic"}, "notes_on_the_results": {"notes": ["With 1% less and more volume (steps of 0.01 in ln V), and the shape and atoms relaxed, in the same magnetic order, the pressure changes by +0.81 and −0.78 GPa, which is a bulk modulus of 79.5 GPa. Each 1% of volume changes a by 0.31% and c by 0.37%.", "The r²SCAN gap changes by −6 meV when squeezed and by +6 meV when stretched, so dE/d ln V is 0.63 eV and dE/dP is −8.0 meV per GPa.", "The least direct gap changes by −8 meV when squeezed and by +8 meV when stretched, so its dE/d ln V is 0.82 eV and its dE/dP is −10.3 meV per GPa.", "The integral of the spin density's size, which is 0.57 μB per atom, changes by −0.17% when squeezed and by +0.17% when stretched, so d ln m/d ln V is 0.17.", "A slope of under 1 eV in the volume is within the method's error, so even its sign is unsure.", "The remaining notes are on the crystal's structure and ground state.", "A non-collinear magnetic order, of which none was calculated, is likely to be lower.", "Without a U, the gap in r²SCAN of a compound with moments on an open d shell can be several times too narrow."]}, "run_times": {"this_property": ["r²SCAN relaxation in a fixed cell, 7 runs (16 atoms, 120 k-points, spin-polarised): from 15 s (1 step) to 39 s (4 steps) on 16 vCPUs (AMD EPYC), summing to 3.3 min.", "r²SCAN single point with band energies, 3 runs (16 atoms, 120 k-points, spin-polarised): from 26 s (bands at 43 k-points) to 37 s (bands at 42 k-points) on 16 vCPUs (AMD EPYC), summing to 90 s.", "Together these used 77 vCPU-minutes."]}}